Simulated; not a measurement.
{"series": "Selective deposition: each inhibitor on bare Ru(10-10)", "what_changes": "the inhibitor", "about": "These values are gathered from the members' own records, and the series may have further members that aren't given here. A pair of members is compared in the methods that have both. The methods disagree on it if two put it in opposite orders, each by more than any stated margin, and it's otherwise too close to tell if one is within that margin. Signs are counted likewise. A percentage is null where the mean size is within the margin. Agreement between methods doesn't show that they're right.", "quantities": [{"quantity": "the whole molecule's adsorption energy, in eV", "methods_and_checks": ["Plane-wave PAW DFT on slabs in the DFT code. Learned potentials proposed the structures, r²SCAN+rVV10 converged them, and any other method is a single point on those. Energies have no zero-point terms. The fastest of the searched reactions is taken for each member, by transition-state theory at 250 °C and 10 Pa, so its sort can change along the series. No rate can exceed the gas's collisions with a site. A star marks what is bound to the surface, and an amorphous face is one small patch, whose sites may not be typical. A product can fall back until its by-product leaves, or until a further step uses it up, which is assumed to take a second. An H atom that splits off an arriving molecule on a metal is assumed not to return. This method's transition states missed our check against measurements: r²SCAN+rVV10 put 18 of 19, mostly of small molecules on silicon and metals, lower against the gas than experiments do, and was off by 0.38 eV on average (76% of their mean size, or 3.7 decades in a rate at 250 °C), and rev-vdW-DF2 by 0.30 eV (59%). A second check judged r²SCAN+rVV10's mean errors by pass marks that we fixed beforehand. Its measurements are mostly of small molecules, and its desorptions mostly of weakly bound ones, near 200 K. The 55 free-energy barriers to desorption from metals were 22% off, mostly too high, which passes, but is no better than guessing one value for all (rev-vdW-DF2 was 30% off, mostly too low, and misses). Without Au and Ag r²SCAN+rVV10's error is 32%, which would miss. The 31 on bare oxides and graphite were 18% off, which passes (rev-vdW-DF2 was 29% off, and misses). The 20 prefactors of desorption were 1.5 decades off, mostly too high, which only just passes, but is no better than guessing one value for all. The 16 free-energy barriers to a first reaction on metals were 26% off, mostly too low, which misses (rev-vdW-DF2 was 26% off, mostly too low, and misses). The 14 free-energy barriers to a layer's decomposition on metals were 51% off, mostly too high, which misses, and is no better than guessing one value for all (rev-vdW-DF2 was 50% off, and misses). The worst was four times too high, in a perfect layer that left its fragments no free site, and 3 more layers gave no value. The 10 chances that a precursor reacts at a collision were 4.2 decades off, too high in 8, which misses, and is no better than guessing one value for all (rev-vdW-DF2 was 4.0 decades off, too high in 8, and misses). About half of those references are our estimates from the dose that saturates a face, whereas the calculation is for its best site. The 12 chances that H₂ or CH₄ reacts at a collision with a metal were 1.6 decades off, too high in 12, which passes (rev-vdW-DF2 was 1.0 decades off, too high in 10, and passes). The 43 full layers' densities were 27% off, which misses. On metals the outcome was right for 42 of 43 molecules that react on heating, and 18 of 27 that leave whole, which misses. Another 5 of its slowest cases hadn't ended. No rate was checked for a precursor of Mo, Ru or Hf, on a native oxide, or for any precursor on a layer. These are calculated steps on ideal slabs, and no forecast of whether or where a film grows, even where the methods agree. A rule that we built on such steps called 22 of 50 published cases of selective deposition rightly (44%), where always saying “no selectivity” gets 25."], "members": [{"member": "BuSH [butanethiol]", "r²SCAN+rVV10": -2.3, "rev-vdW-DF2": -2.08, "optB88-vdW": -2.04}, {"member": "SiMe₃(NMe₂) [(dimethylamino)trimethylsilane]", "r²SCAN+rVV10": -1.87, "rev-vdW-DF2": -1.58, "optB88-vdW": -1.63}, {"member": "aniline", "r²SCAN+rVV10": -3.16, "rev-vdW-DF2": -2.88, "optB88-vdW": -2.62}], "agreement": {"margin": 0.03, "all methods": {"on_each_member's_sign": {"agree": 3, "disagree": 0}, "on_each_pair's_order": {"agree": 3, "disagree": 0}}, "rev-vdW-DF2 against r²SCAN+rVV10": {"on_each_member's_sign": {"agree": 3, "disagree": 0}, "on_each_pair's_order": {"agree": 3, "disagree": 0}, "mean_difference": 0.263, "mean_absolute_difference_as_percent_of_the_mean_size": 10.8, "mean_absolute_difference_in_changes_between_members_as_percent_of_their_mean_size": 5.4}, "optB88-vdW against r²SCAN+rVV10": {"on_each_member's_sign": {"agree": 3, "disagree": 0}, "on_each_pair's_order": {"agree": 3, "disagree": 0}, "mean_difference": 0.347, "mean_absolute_difference_as_percent_of_the_mean_size": 14.2, "mean_absolute_difference_in_changes_between_members_as_percent_of_their_mean_size": 23.3}}}, {"quantity": "the energy of the fastest reaction's top, from the reactants, in eV", "methods_and_checks": ["Plane-wave PAW DFT on slabs in the DFT code. Learned potentials proposed the structures, r²SCAN+rVV10 converged them, and any other method is a single point on those. Energies have no zero-point terms. The fastest of the searched reactions is taken for each member, by transition-state theory at 250 °C and 10 Pa, so its sort can change along the series. No rate can exceed the gas's collisions with a site. A star marks what is bound to the surface, and an amorphous face is one small patch, whose sites may not be typical. A product can fall back until its by-product leaves, or until a further step uses it up, which is assumed to take a second. An H atom that splits off an arriving molecule on a metal is assumed not to return. This method's transition states missed our check against measurements: r²SCAN+rVV10 put 18 of 19, mostly of small molecules on silicon and metals, lower against the gas than experiments do, and was off by 0.38 eV on average (76% of their mean size, or 3.7 decades in a rate at 250 °C), and rev-vdW-DF2 by 0.30 eV (59%). A second check judged r²SCAN+rVV10's mean errors by pass marks that we fixed beforehand. Its measurements are mostly of small molecules, and its desorptions mostly of weakly bound ones, near 200 K. The 55 free-energy barriers to desorption from metals were 22% off, mostly too high, which passes, but is no better than guessing one value for all (rev-vdW-DF2 was 30% off, mostly too low, and misses). Without Au and Ag r²SCAN+rVV10's error is 32%, which would miss. The 31 on bare oxides and graphite were 18% off, which passes (rev-vdW-DF2 was 29% off, and misses). The 20 prefactors of desorption were 1.5 decades off, mostly too high, which only just passes, but is no better than guessing one value for all. The 16 free-energy barriers to a first reaction on metals were 26% off, mostly too low, which misses (rev-vdW-DF2 was 26% off, mostly too low, and misses). The 14 free-energy barriers to a layer's decomposition on metals were 51% off, mostly too high, which misses, and is no better than guessing one value for all (rev-vdW-DF2 was 50% off, and misses). The worst was four times too high, in a perfect layer that left its fragments no free site, and 3 more layers gave no value. The 10 chances that a precursor reacts at a collision were 4.2 decades off, too high in 8, which misses, and is no better than guessing one value for all (rev-vdW-DF2 was 4.0 decades off, too high in 8, and misses). About half of those references are our estimates from the dose that saturates a face, whereas the calculation is for its best site. The 12 chances that H₂ or CH₄ reacts at a collision with a metal were 1.6 decades off, too high in 12, which passes (rev-vdW-DF2 was 1.0 decades off, too high in 10, and passes). The 43 full layers' densities were 27% off, which misses. On metals the outcome was right for 42 of 43 molecules that react on heating, and 18 of 27 that leave whole, which misses. Another 5 of its slowest cases hadn't ended. No rate was checked for a precursor of Mo, Ru or Hf, on a native oxide, or for any precursor on a layer. These are calculated steps on ideal slabs, and no forecast of whether or where a film grows, even where the methods agree. A rule that we built on such steps called 22 of 50 published cases of selective deposition rightly (44%), where always saying “no selectivity” gets 25."], "members": [{"member": "BuSH [butanethiol]", "note": "BuSH → SBu* + H*, by S–H scission. A path with no barrier was found."}, {"member": "SiMe₃(NMe₂) [(dimethylamino)trimethylsilane]", "note": "SiMe₃(NMe₂) → C₅H₁₄NSi* + H*, by C–H scission.", "r²SCAN+rVV10": -1.48, "rev-vdW-DF2": -1.23, "optB88-vdW": -1.23}, {"member": "aniline", "note": "aniline → C₆H₆N* + H*, by C–H scission.", "r²SCAN+rVV10": -2.87, "rev-vdW-DF2": -2.6, "optB88-vdW": -2.25}], "agreement": {"margin": 0.03, "all methods": {"on_each_member's_sign": {"agree": 2, "disagree": 0}, "on_each_pair's_order": {"agree": 1, "disagree": 0}}, "rev-vdW-DF2 against r²SCAN+rVV10": {"on_each_member's_sign": {"agree": 2, "disagree": 0}, "on_each_pair's_order": {"agree": 1, "disagree": 0}, "mean_difference": 0.26, "mean_absolute_difference_as_percent_of_the_mean_size": 12.0, "mean_absolute_difference_in_changes_between_members_as_percent_of_their_mean_size": 1.4}, "optB88-vdW against r²SCAN+rVV10": {"on_each_member's_sign": {"agree": 2, "disagree": 0}, "on_each_pair's_order": {"agree": 1, "disagree": 0}, "mean_difference": 0.435, "mean_absolute_difference_as_percent_of_the_mean_size": 20.0, "mean_absolute_difference_in_changes_between_members_as_percent_of_their_mean_size": 26.6}}}, {"quantity": "the fastest reaction's effective free-energy barrier G at 250 °C and 10 Pa, in eV, such that its rate for a site is (kT/h) exp(−G/kT)", "methods_and_checks": ["Plane-wave PAW DFT on slabs in the DFT code. Learned potentials proposed the structures, r²SCAN+rVV10 converged them, and any other method is a single point on those. Energies have no zero-point terms. The fastest of the searched reactions is taken for each member, by transition-state theory at 250 °C and 10 Pa, so its sort can change along the series. No rate can exceed the gas's collisions with a site. A star marks what is bound to the surface, and an amorphous face is one small patch, whose sites may not be typical. A product can fall back until its by-product leaves, or until a further step uses it up, which is assumed to take a second. An H atom that splits off an arriving molecule on a metal is assumed not to return. This method's transition states missed our check against measurements: r²SCAN+rVV10 put 18 of 19, mostly of small molecules on silicon and metals, lower against the gas than experiments do, and was off by 0.38 eV on average (76% of their mean size, or 3.7 decades in a rate at 250 °C), and rev-vdW-DF2 by 0.30 eV (59%). A second check judged r²SCAN+rVV10's mean errors by pass marks that we fixed beforehand. Its measurements are mostly of small molecules, and its desorptions mostly of weakly bound ones, near 200 K. The 55 free-energy barriers to desorption from metals were 22% off, mostly too high, which passes, but is no better than guessing one value for all (rev-vdW-DF2 was 30% off, mostly too low, and misses). Without Au and Ag r²SCAN+rVV10's error is 32%, which would miss. The 31 on bare oxides and graphite were 18% off, which passes (rev-vdW-DF2 was 29% off, and misses). The 20 prefactors of desorption were 1.5 decades off, mostly too high, which only just passes, but is no better than guessing one value for all. The 16 free-energy barriers to a first reaction on metals were 26% off, mostly too low, which misses (rev-vdW-DF2 was 26% off, mostly too low, and misses). The 14 free-energy barriers to a layer's decomposition on metals were 51% off, mostly too high, which misses, and is no better than guessing one value for all (rev-vdW-DF2 was 50% off, and misses). The worst was four times too high, in a perfect layer that left its fragments no free site, and 3 more layers gave no value. The 10 chances that a precursor reacts at a collision were 4.2 decades off, too high in 8, which misses, and is no better than guessing one value for all (rev-vdW-DF2 was 4.0 decades off, too high in 8, and misses). About half of those references are our estimates from the dose that saturates a face, whereas the calculation is for its best site. The 12 chances that H₂ or CH₄ reacts at a collision with a metal were 1.6 decades off, too high in 12, which passes (rev-vdW-DF2 was 1.0 decades off, too high in 10, and passes). The 43 full layers' densities were 27% off, which misses. On metals the outcome was right for 42 of 43 molecules that react on heating, and 18 of 27 that leave whole, which misses. Another 5 of its slowest cases hadn't ended. No rate was checked for a precursor of Mo, Ru or Hf, on a native oxide, or for any precursor on a layer. These are calculated steps on ideal slabs, and no forecast of whether or where a film grows, even where the methods agree. A rule that we built on such steps called 22 of 50 published cases of selective deposition rightly (44%), where always saying “no selectivity” gets 25."], "members": [{"member": "BuSH [butanethiol]", "note": "BuSH → SBu* + H*, by S–H scission. A path with no barrier was found. In r²SCAN+rVV10 that rate is 10^4.4 s⁻¹. Even unreacted, the molecule stays bound for over a second.", "r²SCAN+rVV10": 0.9, "rev-vdW-DF2": 0.9, "optB88-vdW": 0.9}, {"member": "SiMe₃(NMe₂) [(dimethylamino)trimethylsilane]", "note": "SiMe₃(NMe₂) → C₅H₁₄NSi* + H*, by C–H scission. In r²SCAN+rVV10 that rate is 10^4.3 s⁻¹.", "r²SCAN+rVV10": 0.9, "rev-vdW-DF2": 0.9, "optB88-vdW": 0.9}, {"member": "aniline", "note": "aniline → C₆H₆N* + H*, by C–H scission. In r²SCAN+rVV10 that rate is 10^4.4 s⁻¹. Even unreacted, the molecule stays bound for over a second.", "r²SCAN+rVV10": 0.9, "rev-vdW-DF2": 0.9, "optB88-vdW": 0.9}], "agreement": {"margin": 0.05, "all methods": {"on_each_member's_sign": {"agree": 3, "disagree": 0}, "on_each_pair's_order": {"agree": 0, "disagree": 0, "too_close_to_tell": 3}}, "rev-vdW-DF2 against r²SCAN+rVV10": {"on_each_member's_sign": {"agree": 3, "disagree": 0}, "on_each_pair's_order": {"agree": 0, "disagree": 0, "too_close_to_tell": 3}, "mean_difference": 0.0, "mean_absolute_difference_as_percent_of_the_mean_size": 0.0, "mean_absolute_difference_in_changes_between_members_as_percent_of_their_mean_size": null}, "optB88-vdW against r²SCAN+rVV10": {"on_each_member's_sign": {"agree": 3, "disagree": 0}, "on_each_pair's_order": {"agree": 0, "disagree": 0, "too_close_to_tell": 3}, "mean_difference": 0.0, "mean_absolute_difference_as_percent_of_the_mean_size": 0.0, "mean_absolute_difference_in_changes_between_members_as_percent_of_their_mean_size": null}}}, {"quantity": "the fastest reaction's barrier from the bound molecule, in eV", "methods_and_checks": ["Plane-wave PAW DFT on slabs in the DFT code. Learned potentials proposed the structures, r²SCAN+rVV10 converged them, and any other method is a single point on those. Energies have no zero-point terms. The fastest of the searched reactions is taken for each member, by transition-state theory at 250 °C and 10 Pa, so its sort can change along the series. No rate can exceed the gas's collisions with a site. A star marks what is bound to the surface, and an amorphous face is one small patch, whose sites may not be typical. A product can fall back until its by-product leaves, or until a further step uses it up, which is assumed to take a second. An H atom that splits off an arriving molecule on a metal is assumed not to return. This method's transition states missed our check against measurements: r²SCAN+rVV10 put 18 of 19, mostly of small molecules on silicon and metals, lower against the gas than experiments do, and was off by 0.38 eV on average (76% of their mean size, or 3.7 decades in a rate at 250 °C), and rev-vdW-DF2 by 0.30 eV (59%). A second check judged r²SCAN+rVV10's mean errors by pass marks that we fixed beforehand. Its measurements are mostly of small molecules, and its desorptions mostly of weakly bound ones, near 200 K. The 55 free-energy barriers to desorption from metals were 22% off, mostly too high, which passes, but is no better than guessing one value for all (rev-vdW-DF2 was 30% off, mostly too low, and misses). Without Au and Ag r²SCAN+rVV10's error is 32%, which would miss. The 31 on bare oxides and graphite were 18% off, which passes (rev-vdW-DF2 was 29% off, and misses). The 20 prefactors of desorption were 1.5 decades off, mostly too high, which only just passes, but is no better than guessing one value for all. The 16 free-energy barriers to a first reaction on metals were 26% off, mostly too low, which misses (rev-vdW-DF2 was 26% off, mostly too low, and misses). The 14 free-energy barriers to a layer's decomposition on metals were 51% off, mostly too high, which misses, and is no better than guessing one value for all (rev-vdW-DF2 was 50% off, and misses). The worst was four times too high, in a perfect layer that left its fragments no free site, and 3 more layers gave no value. The 10 chances that a precursor reacts at a collision were 4.2 decades off, too high in 8, which misses, and is no better than guessing one value for all (rev-vdW-DF2 was 4.0 decades off, too high in 8, and misses). About half of those references are our estimates from the dose that saturates a face, whereas the calculation is for its best site. The 12 chances that H₂ or CH₄ reacts at a collision with a metal were 1.6 decades off, too high in 12, which passes (rev-vdW-DF2 was 1.0 decades off, too high in 10, and passes). The 43 full layers' densities were 27% off, which misses. On metals the outcome was right for 42 of 43 molecules that react on heating, and 18 of 27 that leave whole, which misses. Another 5 of its slowest cases hadn't ended. No rate was checked for a precursor of Mo, Ru or Hf, on a native oxide, or for any precursor on a layer. These are calculated steps on ideal slabs, and no forecast of whether or where a film grows, even where the methods agree. A rule that we built on such steps called 22 of 50 published cases of selective deposition rightly (44%), where always saying “no selectivity” gets 25."], "members": [{"member": "SiMe₃(NMe₂) [(dimethylamino)trimethylsilane]", "note": "SiMe₃(NMe₂) → C₅H₁₄NSi* + H*, by C–H scission.", "r²SCAN+rVV10": 0.39, "rev-vdW-DF2": 0.35, "optB88-vdW": 0.4}, {"member": "aniline", "note": "aniline → C₆H₆N* + H*, by C–H scission.", "r²SCAN+rVV10": 0.29, "rev-vdW-DF2": 0.27, "optB88-vdW": 0.36}], "agreement": {"margin": 0.03, "all methods": {"on_each_member's_sign": {"agree": 2, "disagree": 0}, "on_each_pair's_order": {"agree": 1, "disagree": 0}}, "rev-vdW-DF2 against r²SCAN+rVV10": {"on_each_member's_sign": {"agree": 2, "disagree": 0}, "on_each_pair's_order": {"agree": 1, "disagree": 0}, "mean_difference": -0.03, "mean_absolute_difference_as_percent_of_the_mean_size": 8.8, "mean_absolute_difference_in_changes_between_members_as_percent_of_their_mean_size": 20.0}, "optB88-vdW against r²SCAN+rVV10": {"on_each_member's_sign": {"agree": 2, "disagree": 0}, "on_each_pair's_order": {"agree": 1, "disagree": 0}, "mean_difference": 0.04, "mean_absolute_difference_as_percent_of_the_mean_size": 11.8, "mean_absolute_difference_in_changes_between_members_as_percent_of_their_mean_size": 60.0}}}]}